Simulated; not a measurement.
{"formula": "Tb3Fe5O12", "space_group": "Ia-3d", "property": "the elastic constants, and the bulk, shear and Young's moduli, in HSE06+D3", "method": {"name": "small strains in HSE06, starting from the crystal as relaxed in HSE06+D3", "program": "dft", "run_in": "HSE06+D3", "as_run": ["The DFT code strained the relaxed crystal in HSE06+D3. Its stresses aren't corrected for its coarse k-mesh, since r²SCAN may not hold this insulator's state."], "in_general": "The crystal is relaxed in HSE06, with D3 dispersion if its ground state is in HSE06+D3 or has layers, chains or molecules, and strained slightly along each independent direction, in its magnetic order. Each cell's atoms are relaxed on a coarse k-mesh, and r²SCAN's change of stress on a fine one corrects for that, except in magnetic, correlated or nearly gapless insulators. The moduli are Hill's means at 0 K. The DFT code relaxes the crystal and each strained cell's atoms, and gives the stresses. Our own scripts combine them and fit the constants.", "caveats": ["Our PAW files hold the 4f electrons of Tb in the core, as those of a trivalent ion, so its 4f moments and levels are left out unless a method treats that shell by name."]}, "notes": ["The DFT code strained the relaxed crystal in HSE06+D3. Its stresses aren't corrected for its coarse k-mesh, since r²SCAN may not hold this insulator's state."], "structure": {"cell": {"a": 12.316}, "sites": [["Tb", "24c", 0.125, 0, 0.25], ["Fe", "16a", 0, 0, 0], ["Fe", "24d", 0.375, 0, 0.25], ["O", "96h", 0.0275, 0.0568, 0.6504]], "relaxed_in": "HSE06+D3", "starting_structure": "a measured one from the Crystallography Open Database"}, "values": {"bulk_modulus_in_HSE06+D3_in_GPa": 175, "shear_modulus_in_HSE06+D3_in_GPa": 81, "Young's_modulus_in_HSE06+D3_in_GPa": 211}, "notes_on_the_results": {"notes": ["Elastic constants in GPa (atoms relaxed under strains of about 1%): C₁₁ = 287, C₁₂ = 119, C₄₄ = 79.6.", "A polycrystal, by Hill's mean: bulk modulus 175 GPa, shear modulus 81.3 GPa, Young's modulus 211 GPa, Poisson's ratio 0.30."]}, "run_times": {"this_calculation": ["HSE06+D3 relaxation in a fixed cell for the elastic constants, 3 runs (80 atoms, 2 k-points, spin-polarised): from 20 min (3 steps) to 31 min (7 steps) on 32 vCPUs, summing to 74 min."]}}